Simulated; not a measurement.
{"fragment": "C2H6", "formula": "C2H6", "face": "W(110)", "about": "Part of a network of reactions for the thermal atomic layer deposition of W on itself. The slab was cut from the crystal at rev-vdW-DF2's lattice (a = 3.172 Å), and is 6.7 Å thick, with its lowest 50% of atoms held. In rev-vdW-DF2's tests of this slab with Cl, CO and an adatom, a finer k-mesh than the energies' moved an energy of adsorption by up to 0.04 eV (2.1%), a wider cell (where the site was the same) by 0.010 eV (0.5%), and more held layers by 0.02 eV (0.8%), where the percentages are of those energies' mean size.", "method": "Plane-wave PAW DFT. rev-vdW-DF2 made the structures and vibrations, from starts that learned potentials proposed, and r²SCAN+rVV10, optB88-vdW and RPBE are single points on those structures. optB88-vdW is close kin to rev-vdW-DF2, so their agreement shows little, and RPBE has no dispersion, so it binds large fragments too weakly. A star marks what is adsorbed. Each fragment is alone in its cell on a clean face, where a film that grows is crowded and rough. Energies are electronic, with no zero-point energy unless they say so. The slab is W64, with its lowest 32 atoms held, in a cell of 1.14 nm² by 25 Å, with a dipole correction. Its k-mesh is 3×3 for structures and 3×3 for energies, which are extrapolated from a Gaussian smearing of 0.2 eV. Each energy had a search for lower electronic states. rev-vdW-DF2's also tested for a magnet, and the other methods have spin only where it found one. Free molecules and solids were relaxed in rev-vdW-DF2 too, in cells and meshes of their own, and each method has one cutoff for them and the slab. Atoms count as bonded within 1.22 times the sum of their covalent radii plus 0.1 Å, and hollows of different stacking aren't told apart. Wavenumbers are with the slab held still, so by the reduced mass the stretch of a bond to one of its atoms is too low, by up to about half where that atom is much the lighter.", "search": "The learned potential PET-MAD relaxed 40 starts, which were made by docking it at random sites. Another learned potential relaxed 96 more starts. DFT relaxed 4 of the proposed structures.", "known_errors": ["Against 9 binding energies of H, O and small molecules on Ru, Rh and Ir, derived from measurements, the mean absolute error was 0.33 eV (29% of the mean size) in rev-vdW-DF2, 0.49 (43%) in r²SCAN+rVV10, 0.33 (29%) in optB88-vdW and 0.29 (25%) in RPBE. In rev-vdW-DF2, all of them were too strong. RPBE's error is mostly that of NH₃ and two alkanes, which it binds too weakly or not at all. In rev-vdW-DF2, 7 differences between them of over 0.2 eV (0.61 on average) were 25% off, and 100% had the right sign. So rev-vdW-DF2 missed our pass mark (0.2 eV and 25%, with differences under 50% off and 85% right in sign). Trends between faces are barely tested. No measured case had a halogen, a precursor or a large ligand, or was on Mo or a compound.", "A random 75 early fragments were searched again, about three times as hard and from another seed. In rev-vdW-DF2 that found a state over 0.1 eV lower (3% of a mean formation energy) in 6 of them, by at most 0.8 eV. The larger ones among them had had about 50 to 65 starts on PET-MAD, where later ones have 112."], "adsorption_energy_eV": {"reaction": "C2H6(g) → C2H6*", "rev-vdW-DF2": -0.25, "r²SCAN+rVV10": -0.32, "optB88-vdW": -0.29, "RPBE": 0.21, "range": "0.53 eV, 198% of their mean size (0.07 eV without RPBE)", "signs": "differ, but only by RPBE's"}, "formation_energy_eV": {"reaction": "2 CH4(g) → C2H6* + H2(g)", "rev-vdW-DF2": 0.47, "r²SCAN+rVV10": 0.49, "optB88-vdW": 0.42, "RPBE": 1.03, "range": "0.61 eV, 101% of their mean size (0.07 eV without RPBE)", "signs": "agree"}, "desorption": {"about": "Whole, by detailed balance with an ideal gas, assuming that every collision sticks with no barrier, on 15 sites a nm². It may react sooner. The adsorbate's atoms vibrate harmonically on a rigid slab, with imaginary modes and those under 50 cm⁻¹ raised to that, which understates the entropy of what is loosely bound.", "°C": [200, 300, 400], "rev-vdW-DF2_zero_point_change_on_adsorbing_eV": -0.01, "free_energy_of_adsorption_at_10_Pa_eV": {"rev-vdW-DF2": [0.71, 0.91, 1.09], "r²SCAN+rVV10": [0.64, 0.84, 1.03], "optB88-vdW": [0.67, 0.86, 1.05]}, "log10_rate_constant_per_s": {"rev-vdW-DF2": [11.8, 12.1, 12.3], "r²SCAN+rVV10": [11.0, 11.5, 11.8], "optB88-vdW": [11.3, 11.7, 12.0], "range": [0.8, 0.6, 0.5]}, "unbound_at_this_structure_or_too_weakly_bound_for_a_rate_in": ["RPBE"]}, "in_rev-vdW-DF2": {"bonded": "no bond to the slab", "bonds_to_the_slab_Å": "none, and the nearest contact is 2.55 Å", "own_bonds_Å": {"C1–H2": 1.11, "C1–H3": 1.1, "C1–H4": 1.1, "C1–C5": 1.52, "C5–H6": 1.1, "C5–H7": 1.11, "C5–H8": 1.1}, "bader_charge_e": -0.04, "bader_charges_e": {"C1": 0.03, "H2": -0.06, "H3": -0.0, "H4": 0.01, "C5": 0.03, "H6": 0.01, "H7": -0.05, "H8": -0.0}, "work_function_eV": {"clean": 5.02, "with_it": 4.68}, "largest_move_of_a_slab_atom_Å": 0.01, "wavenumbers_cm-1": "20i 41 67 71 104 142 318 769 790 990 1138 1169 1337 1349 1402 1406 1433 1434 2782 2799 2960 2966 3004 3016", "structure_Å": "C1 0.00 0.00 3.44; H2 0.55 -0.36 2.55; H3 -0.99 -0.47 3.43; H4 0.55 -0.39 4.31; C5 -0.09 1.52 3.46; H6 -0.61 1.89 4.35; H7 -0.66 1.90 2.59; H8 0.91 1.99 3.42"}, "run_times": ["a search for a fragment's poses with the learned potential PET-MAD (72 atoms): 153 s on 16 vCPUs (Intel Xeon).", "relaxations with a learned potential, and not DFT (72 atoms): 9 s on one shared H100.", "rev-vdW-DF2 relaxation of a slab, 5 runs (64 to 72 atoms): 78 to 666 s each on 16 vCPUs (AMD EPYC, Intel Xeon).", "rev-vdW-DF2 single point on a slab, with a search for lower electronic states, 3 runs (64 to 72 atoms): 122 to 495 s each on 16 vCPUs (AMD EPYC, Intel Xeon).", "r²SCAN+rVV10 single point on a slab, with a search for lower electronic states, 2 runs (64 to 72 atoms): 143 to 151 s each on 16 vCPUs (AMD EPYC).", "optB88-vdW single point on a slab, with a search for lower electronic states, 2 runs (64 to 72 atoms): 45 to 72 s each on 16 vCPUs (AMD EPYC).", "RPBE single point on a slab, with a search for lower electronic states, 2 runs (64 to 72 atoms): 29 to 43 s each on 16 vCPUs (AMD EPYC).", "rev-vdW-DF2 force constants of an adsorbate by finite differences in the DFT code, 2 runs (72 atoms): 1,637 to 2,089 s each on 16 vCPUs (Intel Xeon)."]}